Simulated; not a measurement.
{"formula": "PtAgBi", "space_group": "F-43m", "property": "Bader charges", "method": {"name": "r²SCAN, with Bader's analysis of the density", "program": "our DFT code", "known_error": "In our tests on over 100 crystals, our DFT code's and VASP's mean charges of an element differed by 0.01 e in the median, and by about 0.3 e at most, in perchlorates, where our DFT code's match a calculation with all the electrons."}, "notes": ["A Bader charge is not an oxidation state: in a salt it's usually smaller, and in an alloy it also counts how the atoms share the space.", "Our own script averages the atoms' charges, and gives any maximum of the density on a bond between two like atoms of a non-metal or metalloid to those atoms.", "Electrons between the atoms, as in an electride, count as an atom's unless the density has a maximum there.", "The values leave out spin–orbit coupling."], "values": {"mean_charges_e": {"Pt": -0.77, "Ag": 0.11, "Bi": 0.67}, "mean_basin_volumes_Å3": {"Pt": 23.0, "Ag": 20.1, "Bi": 24.7}}, "structure": {"cell": {"a": 6.473}, "sites": [["Pt", "4a", 0, 0, 0], ["Ag", "4c", 0.25, 0.25, 0.25], ["Bi", "4d", 0.75, 0.75, 0.75]], "relaxed_in": "r²SCAN", "starting_structure": "a calculated one from the Alexandria database"}, "ground_state": {"method": "r²SCAN", "program": "our DFT code", "energy_above_hull_meV_per_atom": 85, "magnetic_order": "none"}, "run_times": {"this_property": ["Our DFT code, r²SCAN single point with Bader charges (3 atoms, 15×15×15 k-mesh): 19 s on 4 vCPUs (Intel Xeon)."]}}